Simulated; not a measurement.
{"formula": "Cs2NaNiF6", "space_group": "C2/m", "property": "orbital make-up of the electronic states", "method": {"name": "r²SCAN+U (U = 2.4 eV on Ni), with Löwdin's projections of the states", "program": "our DFT code", "known_error": "In our tests on eleven compounds of Cr to Ni, VASP's U, which acts on other orbitals than our DFT code's, gave the d states 1 to 9 points more of the valence edge, in one made the lowest empty state another band's, and moved the d states' centre up by up to 0.4 eV and the anion's p down by up to 0.6 in the five where those were compared, while another choice of orbitals often changes a share by 10 to 60% of itself."}, "notes": ["Our DFT code projects the states on free atoms' orbitals, made orthogonal by Löwdin's method, and our own script averages over energy, so counts and shares are approximate.", "A shell's centre is the mean energy of the middle 80% of its filled states, over all its element's atoms, and its marks are the means around their 10% and 90% points. Its count includes its share of the bonds, so a formally empty shell has one too.", "What a shell has below the lowest energy that is counted, as in the 2s bands of N, O and F, is left out, so its count can be short.", "Energies are from the valence-band top, and states are counted down to −12 eV, or −17 for Cs 5p. A shell may have gaps between its marks, so its centre is a mean and needn't be a level. Weight in a distant band can pull a mark far out, and the centre too.", "The U lowers the filled states of the shell that it acts on and raises the empty ones, so these figures depend on its size.", "The shares of the highest filled and the lowest empty state are means over any states that are degenerate with them. Those within 0.3 eV can differ, since a flatter band nearby can outweigh that state.", "The rest of the states lies in shells that aren't named, such as most elements' outer s, or in no orbital, as between the atoms. Most metals' empty p shells aren't projected on, so their neighbours' counts and shares take in part of that weight.", "The empty d shell of Cs isn't projected on, so the other atoms' shares take in part of that weight.", "These states are calculated without spin–orbit coupling, which would split Cs 5p.", "The remaining notes are on the crystal's structure and ground state.", "In our tests on five chlorides and bromides, the gap in r²SCAN with a U was up to 1.5 eV too narrow. We have tested no fluoride, whose gap may be several eV too narrow.", "r²SCAN+U can choose the wrong magnetic order, or give one to a crystal that really has none.", "With a U, an order of the d orbitals can distort a crystal far more than it really does."], "caution": "The crystal's structure or ground state is in some doubt; see the notes after the results.", "structure": {"cell": {"a": 10.641, "b": 6.251, "c": 10.625, "beta": 109.97}, "sites": [["Cs", "4i", 0.1226, 0, 0.3836], ["Cs", "4i", 0.2855, 0, 0.8485], ["Na", "4i", 0.3997, 0, 0.2111], ["Ni", "2a", 0, 0, 0], ["Ni", "2d", 0, 0.5, 0.5], ["F", "4i", 0.1723, 0, 0.1063], ["F", "4i", 0.4009, 0, 0.6067], ["F", "8j", 0.0412, 0.2219, 0.8925], ["F", "8j", 0.113, 0.2877, 0.6165]], "relaxed_in": "r²SCAN+U (U = 2.4 eV on Ni)", "starting_structure": "a calculated one from the Open Quantum Materials Database"}, "values": {"filled_shells": {"Cs 5p": {"electrons_per_atom": 5.9, "centre_eV": -5.44, "lower_mark_eV": -5.9, "upper_mark_eV": -3.8}, "Ni 3d": {"electrons_per_atom": 7.9, "centre_eV": -3.26, "lower_mark_eV": -5.3, "upper_mark_eV": -1.0}, "F 2p": {"electrons_per_atom": 5.7, "centre_eV": -2.39, "lower_mark_eV": -4.7, "upper_mark_eV": -1.2}}, "shares_within_0.3_eV_of_the_valence_band_top_percent": {"F 2p": 66, "Ni 3d": 32, "the rest": 2}, "shares_within_0.3_eV_of_the_conduction_band_bottom_percent": {"Ni 3d": 54, "F 2p": 43, "the rest": 3}, "shares_of_the_highest_filled_state_percent": {"F 2p": 66, "Ni 3d": 32, "the rest": 2}, "shares_of_the_lowest_empty_state_percent": {"Ni 3d": 55, "F 2p": 41, "the rest": 4}, "other_spins_edge_below_the_valence_band_top_eV": 0.81, "other_spins_edge_above_the_conduction_band_bottom_eV": 1.44, "top_and_bottom_have_opposite_spins": false}, "ground_state": {"method": "r²SCAN+U", "program": "our DFT code", "energy_above_hull_meV_per_atom": 0, "magnetic_order": "ferromagnetic", "kind_of_order_is_decided_in_this_method": false}, "notes_on_the_results": {"notes": ["The highest energy at which Cs 5p holds most of the states is −5.16 eV, with no empty range between that and the next filled states.", "The remaining notes are on the crystal's structure and ground state.", "The crystal's relaxation began in space group R-3m with 20 atoms in the primitive cell, and didn't keep that symmetry.", "The magnetic order is undecided, since the lowest states are too close to rank with confidence.", "The gap depends on the order: in r²SCAN+U and on the same k-points, another state, with opposed spins and no net moment, has a gap that is 0.07 eV wider.", "The electrons with a U may settle in several states, and this is the lowest that a search found in this cell."]}, "run_times": {"this_property": ["Our DFT code, r²SCAN+U single point with density of states (20 atoms, 5×5×5 k-mesh, 11×11×11 k-mesh for the density of states, spin-polarised): 11 min on 16 vCPUs (Intel Xeon)."]}}